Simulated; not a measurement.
{"formula": "Sr2P6O17", "space_group": "P2_1", "property": "point defect", "of": {"defect": "N on O's site", "site": ["O", "2a", 0.1521, 0.3537, 0.031]}, "method": {"name": "r²SCAN supercell at one k-point, searched from several starting structures in PBEsol, corrected for its size, and set against HSE06's band edges", "program": "VASP 6.6.1, with our DFT code for the band edges and the permittivity, and pydefect 0.10.1 for the correction", "known_error": "Twenty-four acceptors' levels were 0.26 eV from measured ones on average, and mostly too deep; formation energies were 0.5 eV off for Schottky and Frenkel pairs, nearly all in halides, and a like calculation of neutral oxygen vacancies was 0.8 eV off."}, "notes": ["Charges from +3 to −1 were calculated, in a supercell of 100 atoms whose images lie 8.7 Å apart. There, at one mean-value k-point, away from Γ, VASP relaxed 18 defect structures with PBEsol, and then, with r²SCAN, the best at each charge that the defect held. A relaxation stops, often at its first step in the second functional, once it is predicted to gain under 4 meV more in the first or 8 meV in the second, and that gain is counted. One that runs out of steps may have up to 50 meV left. The size correction (after Kumagai and Oba) uses a static permittivity of 5.6 to 7.1 by axis. Of three sites it is on the one that is lowest at a charge of −1, by 1.99 and 2.00 eV in PBEsol. Its other charges were started only there, and on another site its levels may differ. Of the 17 sites that O has, only three were calculated.", "Only the nearest neighbours are listed, so longer bonds may be left out.", "The remaining notes are on the crystal's structure and ground state.", "The gap in r²SCAN is typically 20 to 30% too narrow, by our tests."], "caution": "Some of these results are doubtful; see the notes after them.", "values": {"stable_charges": null, "transition_levels": null, "formation_energy_with_fermi_level_at_valence_band_top_eV": null, "formation_energy_with_fermi_level_in_mid_gap_eV": null}, "structure": {"cell": {"a": 7.189, "b": 13.318, "c": 7.204, "beta": 105.33}, "sites": [["Sr", "2a", 0.19, 0, 0.3784], ["Sr", "2a", 0.2155, 0.7143, 0.6716], ["P", "2a", 0.0134, 0.7799, 0.1016], ["P", "2a", 0.2425, 0.4595, 0.0228], ["P", "2a", 0.2592, 0.4911, 0.4466], ["P", "2a", 0.318, 0.2695, 0.4985], ["P", "2a", 0.3243, 0.9666, 0.8817], ["P", "2a", 0.34, 0.1811, 0.8839], ["O", "2a", 0.079, 0.8212, 0.3], ["O", "2a", 0.0946, 0.552, 0.4727], ["O", "2a", 0.1238, 0.1846, 0.8908], ["O", "2a", 0.1443, 0.5239, 0.8617], ["O", "2a", 0.1464, 0.7505, 0.9882], ["O", "2a", 0.1521, 0.3537, 0.031], ["O", "2a", 0.1693, 0.1924, 0.4134], ["O", "2a", 0.2064, 0.3754, 0.4618], ["O", "2a", 0.2269, 0.979, 0.0359], ["O", "2a", 0.2553, 0.5065, 0.2223], ["O", "2a", 0.2469, 0.9033, 0.7091], ["O", "2a", 0.3517, 0.076, 0.7856], ["O", "2a", 0.3634, 0.2614, 0.7338], ["O", "2a", 0.4564, 0.5155, 0.5623], ["O", "2a", 0.455, 0.435, 0.0198], ["O", "2a", 0.479, 0.1921, 0.0709], ["O", "2a", 0.4942, 0.7748, 0.5459]], "relaxed_in": "r²SCAN", "starting_structure": "a measured one from the Crystallography Open Database"}, "ground_state": {"method": "r²SCAN", "program": "our DFT code", "energy_above_hull_meV_per_atom": 0, "magnetic_order": "none"}, "notes_on_the_results": {"notes": ["The band edges are HSE06's, by our DFT code, 7.5 eV apart. Aligned by the mean electrostatic potential, HSE06's valence-band top lies 0.85 eV below r²SCAN's, and its conduction-band bottom 0.37 eV above r²SCAN's, whose gap is 6.26 eV with the supercell's settings. Unless it is said below, a deep level stays put while those edges move, so its depth changes by that edge's shift.", "The defect's levels aren't settled, since at a charge of 0 a run didn't finish or didn't settle.", "The study goes on without counting those runs of the defect, so none of the numbers below is settled. As the Fermi level rises through the gap, the defect's charge goes from +2 to +1, then 0, then −1. (+2/+1) lies 0.43 eV above the valence-band top and 7.06 eV below the conduction-band bottom. (+1/0) lies 0.82 eV above the valence-band top and 6.67 eV below the conduction-band bottom. (0/−1) lies 2.19 eV above the valence-band top and 5.29 eV below the conduction-band bottom. A missing state could only deepen the acceptor level.", "At a charge of −1, it has 2 P at 1.54 to 1.59 Å, where O had 2 P at 1.56 to 1.64 Å. At a charge of 0, with one unpaired electron and 74% of the atoms' spin on one N and one O, it has 2 P at 1.61 Å, where O had 2 P at 1.56 to 1.64 Å. At a charge of +1, it has 1 O at 1.42 Å and 2 P at 1.66 to 1.71 Å, where O had 2 P at 1.56 to 1.64 Å, and lies 0.3 Å off the site, and one O atom has moved 1.5 Å towards the defect's site. At a charge of +2, with one unpaired electron and 49% of the atoms' spin on one N, it has 1 O at 1.35 Å and 1 P at 1.78 Å, where O had 2 P at 1.56 to 1.64 Å (of which 1 P is now 1.76 Å away), and lies 0.3 Å off the site, and one O atom has moved 1.3 Å towards the defect's site.", "Formation energy, not settled: 0.93 eV with the Fermi level in mid-gap (1.24 eV at the valence-band top and −2.81 eV at the conduction-band bottom), under the conditions of growth that favour the defect most, with chemical potentials, counted from the elements at 0 K, of −1.03 eV for N and −3.02 eV for O, in equilibrium with N₂ gas at 1000 K and 1 bar, elemental P and solid SrP₂O₆ from the Materials Project. Where the energy is below zero, the defect would form until it had moved the Fermi level.", "At a charge of 0 the defect can capture an electron from the conduction-band bottom, which frees 5.29 eV. Its luminescence isn't settled, since its levels aren't, so these numbers are only for information. The atoms then move, by 2.7 amu^½ Å in mass-weighted distance, and give 1.14 eV to phonons, so the emission peaks at 4.15 eV. Of that relaxation, 0.38 eV is the correction for the cell's size, mostly for the ions' polarisation beyond it. The motion and its forces are only those within the cell. By the forces that set off that motion, the phonons' mean energy is 98 meV, and so the Huang–Rhys factor is 12. That makes the band 0.79 eV wide at half its height in the cold, and 0.81 eV at 300 K. The two states' parabolas cross 3.8 eV up, which is the classical barrier to capture without light. Any error in HSE06's gap passes into these energies.", "At a charge of 0 at least one starting structure didn't settle, or rearranged the whole cell, and is left out."]}, "run_times": {"this_property": ["Our DFT code, r²SCAN single point (50 atoms, 20 k-points): 15 s on 16 vCPUs (AMD EPYC).", "Our DFT code, HSE06 single point with band energies (50 atoms, 12 k-points, bands at 1 k-point): 4.1 min on 32 vCPUs (AMD EPYC).", "Our DFT code, r²SCAN single point with band energies (50 atoms, 32 k-points, bands at 4 k-points): 25 s on 16 vCPUs (AMD EPYC).", "Our DFT code, r²SCAN DFPT Γ-point phonons, permittivity and Born charges with their ground state (50 atoms, 20 k-points, further k-points of its own for the field's response): 7.2 min on 16 vCPUs (AMD EPYC).", "pydefect, finite-size charge corrections, 21 runs: 2 to 4 s each on 4 vCPUs (AMD EPYC), summing to 66 s.", "Its runs, timed or not, include those on the perfect crystal, and any on an element, but not those behind its hull of competing phases."]}}